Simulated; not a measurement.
{"formula": "Ba2InIrO6", "space_group": "C2/m", "property": "electric field gradients and quadrupole couplings", "method": {"name": "r²SCAN", "program": "dft", "known_error": "These runs use the DFT code's usual PAW data, as the ground state did."}, "notes": ["The gradients are for atoms at rest. Vzz is the tensor's principal value of largest size. A coupling is the size of eQVzz/h, for the isotope's tabulated quadrupole moment Q (Stone, IAEA, INDC(NDS)-0833, 2021). A site's number counts its element's sites in the structure's order.", "Spin–orbit coupling is left out, which can move the gradients at and beside In and Ir. In our tests it moved some heavy elements' by next to nothing, and Bi's in Bi₂Se₃ by over half.", "The gradients are those of the magnetic state, whose order, uneven filling of the orbitals or slight distortion can give a site a gradient or an asymmetry that the structure's symmetry forbids. Where it makes a site's atoms differ, the largest is given. An NQR line leaves out the hyperfine field of that order, which would split it.", "The gradient at Ir depends on how its open d shell is filled, which spin–orbit coupling, left out here, can change. In our tests on four salts of Fe with nearly degenerate d orbitals, the splittings were mostly 1.6 to 3 times too large.", "The remaining notes are on the crystal's structure and ground state.", "A real form can lie above another if it is made at high pressure or temperature. DFT can also misrank two forms, as r²SCAN puts rutile above anatase, and hcp Co above bcc.", "With spin–orbit coupling a gap in r²SCAN is usually too narrow, so it needn't be nearer the real one than the gap without.", "The magnetic orders were compared without spin–orbit coupling, which is strong on Ir, and can change which is lowest.", "r²SCAN can choose the wrong magnetic order, or give one to a crystal that really has none."], "caution": "Some of these results are doubtful; see the notes after them.", "structure": {"cell": {"a": 10.168, "b": 5.855, "c": 14.577, "beta": 90.35}, "sites": [["Ba", "4i", 0.0037, 0, 0.758], ["Ba", "4i", 0.3327, 0, 0.9085], ["Ba", "4i", 0.3412, 0, 0.5999], ["In", "2a", 0, 0, 0], ["In", "4i", 0.325, 0, 0.3513], ["Ir", "2c", 0, 0, 0.5], ["Ir", "4i", 0.3354, 0, 0.1587], ["O", "4i", 0.1304, 0, 0.3994], ["O", "4i", 0.1779, 0, 0.0791], ["O", "4i", 0.4843, 0, 0.2492], ["O", "8j", 0.0796, 0.2578, 0.9131], ["O", "8j", 0.1021, 0.2384, 0.5626], ["O", "8j", 0.2435, 0.2682, 0.7597]], "relaxed_in": "r²SCAN", "starting_structure": "a measured one from the Crystallography Open Database"}, "values": {"sites": {"Ba1": {"Vzz_1e21_V_per_m2": -9.86, "asymmetry": 0.68, "isotope": "137Ba", "quadrupole_coupling_size_MHz": 56.3, "highest_NQR_line_MHz": 30.3}, "Ba2": {"Vzz_1e21_V_per_m2": -1.18, "asymmetry": 0.61, "isotope": "137Ba", "quadrupole_coupling_size_MHz": 6.74, "highest_NQR_line_MHz": 3.57}, "Ba3": {"Vzz_1e21_V_per_m2": 3.56, "asymmetry": 0.15, "isotope": "137Ba", "quadrupole_coupling_size_MHz": 20.3, "highest_NQR_line_MHz": 10.2}, "In1": {"Vzz_1e21_V_per_m2": 1.04, "asymmetry": 0.38, "isotope": "115In", "quadrupole_coupling_size_MHz": 19.4, "highest_NQR_line_MHz": 3.2}, "In2": {"Vzz_1e21_V_per_m2": 2.98, "asymmetry": 0.95, "isotope": "115In", "quadrupole_coupling_size_MHz": 55.6, "highest_NQR_line_MHz": 8.56}, "Ir1": {"Vzz_1e21_V_per_m2": 34.4, "asymmetry": 0.29, "Vzz_axis": "along b", "isotope": "191Ir", "quadrupole_coupling_size_MHz": 678, "highest_NQR_line_MHz": 344}, "Ir2": {"Vzz_1e21_V_per_m2": -31.8, "asymmetry": 0.19, "Vzz_axis": "along c", "isotope": "191Ir", "quadrupole_coupling_size_MHz": 627, "highest_NQR_line_MHz": 315}, "O1": {"Vzz_1e21_V_per_m2": 10.4, "asymmetry": 0.26, "isotope": "17O", "quadrupole_coupling_size_MHz": 6.46, "highest_NQR_line_MHz": 1.91}, "O2": {"Vzz_1e21_V_per_m2": 10.5, "asymmetry": 0.35, "isotope": "17O", "quadrupole_coupling_size_MHz": 6.47, "highest_NQR_line_MHz": 1.9}, "O3": {"Vzz_1e21_V_per_m2": 7.64, "asymmetry": 0.57, "isotope": "17O", "quadrupole_coupling_size_MHz": 4.73, "highest_NQR_line_MHz": 1.34}, "O4": {"Vzz_1e21_V_per_m2": 10.0, "asymmetry": 0.29, "isotope": "17O", "quadrupole_coupling_size_MHz": 6.2, "highest_NQR_line_MHz": 1.83}, "O5": {"Vzz_1e21_V_per_m2": 10.5, "asymmetry": 0.15, "isotope": "17O", "quadrupole_coupling_size_MHz": 6.49, "highest_NQR_line_MHz": 1.94}, "O6": {"Vzz_1e21_V_per_m2": 7.71, "asymmetry": 0.45, "isotope": "17O", "quadrupole_coupling_size_MHz": 4.77, "highest_NQR_line_MHz": 1.38}}}, "ground_state": {"method": "r²SCAN", "program": "dft", "energy_above_hull_meV_per_atom": 16, "magnetic_order": "ferromagnetic"}, "notes_on_the_results": {"notes": ["By Löwdin's projections in the DFT code, Ir1's d orbitals hold 6.73 electrons, and dxy + dx²−y² − (dxz + dyz)/2 − dz² is +0.43, with z along the axis of Vzz; Ir2's d orbitals hold 6.79 electrons, and dxy + dx²−y² − (dxz + dyz)/2 − dz² is −0.35, with z along the axis of Vzz. These counts move charge from anions to cations, so they compare only between sites with like neighbours, and to about 0.03 electron. A positive imbalance makes Vzz more positive, but uneven p orbitals, which aren't counted, often outweigh it.", "The gradient at Ir1 and Ir2 is less sure than the known error says.", "Where the asymmetry is near 1, Vzz's sign and axis say little.", "The remaining notes are on the crystal's structure and ground state.", "The crystal's relaxation began in space group P-3m1 with 30 atoms in the primitive cell, and didn't keep that symmetry.", "The crystal lies 16 meV per atom above another structure of this formula, one from Alexandria in space group Fm-3m.", "Without a U, the gap in r²SCAN of a compound with moments on an open d shell can be several times too narrow.", "By the formula's charges, its Ir has four 5d electrons, and in an octahedron spin–orbit coupling usually leaves such an ion with no moment (J = 0). So the real crystal may well have no moments on Ir, and no order of them. In our tests K₂OsBr₆ and Ba₂YIrO₆ kept their moments even with the coupling, though both are really non-magnetic (Warzanowski et al., doi:10.1103/PhysRevB.108.125120, 2023; and Hammerath et al., arXiv:1707.06027, 2017)."]}, "run_times": {"this_property": ["r²SCAN single point with electric field gradients (60 atoms, 144 k-points, spin-polarised): 6.8 min on 16 vCPUs (Intel Xeon).", "r²SCAN single point (60 atoms, 144 k-points, spin-polarised): 15 min on 16 vCPUs (AMD EPYC).", "Together these used 5.7 vCPU-hours."]}}